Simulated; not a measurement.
{"formula": "Ca2ScPaN4", "space_group": "P2/m", "property": "relaxed structure and formation energy", "method": {"name": "r²SCAN", "program": "dft", "known_error": "On compounds of Pa to Cm in our tests, with or without rVV10, it missed over 50 measured formation enthalpies by 0.07 to 0.08 eV per atom and 147 volumes by 2.2% on average. Its competing phases and elements may have used any of our builds. Put on one zero, their energies agreed within 0.13 meV per atom in nine of ten, but about one magnetic run in fifty ended in another state."}, "notes": ["A learned potential took the relaxation's first steps, and DFT finished it. No distortion of lower symmetry was looked for, except any that an order of spins or orbitals brings, so the crystal may be unstable against one.", "The values with spin–orbit coupling rest on a further run, with no atom moved. All the others leave it out. With Pa to Cm we haven't tested the coupling's effect on the formation energy against measurement, and it can differ much between functionals and between programs.", "The hull is built from a list of measured and predicted phases of these elements, in the same method. Most of those were relaxed by a learned potential and then loosely by DFT, which in a few left the potential's cell as it was.", "In our tests the cohesive energies of 22 transition metals missed by 0.4 eV per atom on average, and a compound carries its elements' errors in proportion.", "In our tests the cohesive energies of Th to Cm missed by up to 1 eV per atom.", "A label such as Ca1 counts that element's sites, in the structure's order.", "Through its 6 N, Ca1 shares edges with 6 Ca, 4 Sc and 2 Pa, and corners with 6 Pa. Through its 6 N, Ca2 shares edges with 6 Ca, 2 Sc and 4 Pa, and corners with 6 Sc. Through its 6 N, Sc shares edges with 6 Ca, 2 Sc and 4 Pa, and corners with 6 Ca. Through its 6 N, Pa shares edges with 6 Ca, 4 Sc and 2 Pa, and corners with 6 Ca.", "Our list of phases has no other structure of this formula, so none was compared.", "Few compounds of Pa have been made, so a missing competing phase is likelier than usual.", "Protactinium has no stable isotope, so this crystal is radioactive.", "The gap in r²SCAN is typically 20 to 30% too narrow, by our tests.", "With spin–orbit coupling a gap in r²SCAN is usually too narrow, so it needn't be nearer the real one than the gap without."], "values": {"formation_energy_eV_per_atom": -1.751, "energy_above_hull_meV_per_atom": 52, "cohesive_energy_eV_per_atom": 5.97, "band_gap_eV": 1.35, "gap_is_direct": false, "least_direct_gap_eV": 1.49, "density_g_per_cm3": 5.99, "volume_Å3_per_atom": 14.29, "magnetic_order": "none", "formation_energy_with_spin_orbit_eV_per_atom": -1.764, "band_gap_with_spin_orbit_eV": 1.21, "least_direct_gap_with_spin_orbit_eV": 1.34, "dimensions_of_bonding": 3, "is_polar": false, "nearest_neighbours_Å": {"Pa–N": 2.25, "Sc–N": 2.28, "Ca–N": 2.51}, "neighbours": {"Ca1": "6 N (2 at 2.54 and 4 at 2.56 Å) [CaN₆ octahedron, angles 84 to 96°]", "Ca2": "6 N (2 at 2.51 and 4 at 2.55 Å) [CaN₆ octahedron, angles 84 to 96°]", "Sc": "6 N (2 at 2.28 and 4 at 2.35 Å), 4 Pa at 3.40 Å, 6 Ca (4 at 3.44 and 2 at 3.45 Å) and 2 Sc at 3.47 Å [ScN₆ octahedron, angles 85 to 95°]", "Pa": "6 N (2 at 2.25 and 4 at 2.35 Å), 4 Sc at 3.40 Å, 6 Ca (4 at 3.44 and 2 at 3.45 Å) and 2 Pa at 3.47 Å [PaN₆ octahedron, angles 84 to 96°]", "N1": "1 Pa at 2.25 Å, 2 Sc at 2.35 Å and 3 Ca (1 at 2.54 and 2 at 2.55 Å)", "N2": "1 Sc at 2.28 Å, 2 Pa at 2.35 Å and 3 Ca (1 at 2.51 and 2 at 2.56 Å)"}, "shortest_distances_of_other_pairs_Å": {"Ca–Ca": 3.4}, "lowest_mixture_of_other_formulas": [{"formula": "Ca2PaN3", "space_group": "Fddd", "share_of_atoms": 0.75, "formation_energy_eV_per_atom": -1.677, "structure_is_by_analogy": true}, {"formula": "ScN", "space_group": "Fm-3m", "share_of_atoms": 0.25, "formation_energy_eV_per_atom": -2.18, "structure_is_from": "the Materials Project"}], "energy_above_that_mixture_meV_per_atom": 52}, "structure": {"cell": {"a": 5.838, "b": 3.473, "c": 5.945, "beta": 108.44}, "sites": [["Ca", "1a", 0, 0, 0], ["Ca", "1e", 0.5, 0.5, 0], ["Sc", "1f", 0, 0.5, 0.5], ["Pa", "1g", 0.5, 0, 0.5], ["N", "2m", 0.2453, 0, 0.7153], ["N", "2n", 0.2597, 0.5, 0.2832]], "relaxed_in": "r²SCAN", "before_relaxation": {"source": "a calculated one from the Alexandria database", "space_group": "P2/m", "cell": {"a": 5.867, "b": 3.488, "c": 5.973, "beta": 108.48}, "sites": [["Ca", "1a", 0, 0, 0], ["Ca", "1e", 0.5, 0.5, 0], ["Sc", "1f", 0, 0.5, 0.5], ["Pa", "1g", 0.5, 0, 0.5], ["N", "2m", 0.2452, 0, 0.7149], ["N", "2n", 0.2608, 0.5, 0.2845]]}}, "notes_on_the_results": {"notes": ["The formation energy is relative to fcc Ca, hcp Sc (ferromagnetic in r²SCAN, unlike the real metal; the moments lower that metal by about 40 meV per Sc atom), tetragonal Pa and N₂ molecules.", "No moments survive from a start with parallel spins.", "The band gap is indirect, from the zone-boundary point k = (0.5, 0.5, −0.5) to Γ. The least direct gap lies at the zone-boundary point k = (0.5, 0.5, −0.5). Here k is in the reciprocal axes of the conventional cell."]}, "run_times": {"relaxation_and_ground_state": ["The learned potential PET-MAD, first guess at the structure, which DFT may not use (8 atoms): 10 s on 4 vCPUs (Intel Xeon).", "r²SCAN single point, 3 runs (8 atoms): from 6 s (54 k-points) to 23 s (336 k-points) on 4 vCPUs (Intel Xeon), summing to 46 s.", "r²SCAN relaxation (8 atoms, 80 k-points, 6 steps): 10 s on 4 vCPUs (AMD EPYC).", "r²SCAN single point with band energies, 2 runs (8 atoms, 80 k-points): 7 s (bands at 22 k-points) and 10 s (bands at 163 k-points) on 4 vCPUs (AMD EPYC).", "r²SCAN+SOC single point with band energies (8 atoms, 54 k-points, bands at 13 k-points): 24 s on 4 vCPUs (Intel Xeon).", "r²SCAN+SOC single point with band energies (8 atoms, 54 k-points, with a search for the band edges over many further k-points): 4 s on 16 vCPUs (AMD EPYC).", "Together these used 8.2 vCPU-minutes."]}}